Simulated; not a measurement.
{"formula": "KBe4(BO3)3", "space_group": "P2/c", "property": "band gap under pressure", "method": {"name": "r²SCAN, from cells of slightly less and more volume with the shape and atoms relaxed, at 0 K", "program": "dft", "known_error": "In our tests of r²SCAN on nine mostly stiff crystals without moments, the gap's dE/d ln V was on average 1.0 eV from the measured one and its dE/dP 7 meV per GPa, though a soft crystal's error per GPa can be many times that."}, "notes": ["The remaining notes are on the crystal's structure and ground state.", "The gap in r²SCAN is typically 20 to 30% too narrow, by our tests."], "values": {"gap_slope_with_pressure_meV_per_GPa": 64.1, "gap_slope_with_log_volume_eV": -6.84, "least_direct_gap_slope_with_log_volume_eV": -6.82, "hydrostatic_bulk_modulus_GPa": 107}, "structure": {"cell": {"a": 6.058, "b": 4.45, "c": 11.507, "beta": 90.06}, "sites": [["K", "2e", 0, 0.2406, 0.25], ["Be", "4g", 0.2305, 0.3243, 0.5611], ["Be", "4g", 0.4798, 0.1609, 0.1271], ["B", "2f", 0.5, 0.663, 0.25], ["B", "4g", 0.1923, 0.1541, 0.9611], ["O", "2f", 0.5, 0.3528, 0.25], ["O", "4g", 0.0166, 0.2484, 0.9009], ["O", "4g", 0.287, 0.1305, 0.4415], ["O", "4g", 0.2894, 0.3224, 0.0492], ["O", "4g", 0.4002, 0.1821, 0.6617]], "relaxed_in": "r²SCAN", "starting_structure": "a measured one from the Crystallography Open Database"}, "ground_state": {"method": "r²SCAN", "program": "dft", "energy_above_hull_meV_per_atom": 0, "band_gap_eV": 6.46, "magnetic_order": "none"}, "notes_on_the_results": {"notes": ["With 2% less and more volume (steps of 0.02 in ln V), and the shape and atoms relaxed, the pressure changes by +2.17 and −2.10 GPa, which is a bulk modulus of 107 GPa. Each 1% of volume changes a by 0.45%, b by 0.17% and c by 0.38%, and the angles too.", "The r²SCAN gap changes by +138 meV when squeezed and by −135 meV when stretched, so dE/d ln V is −6.84 eV and dE/dP is 64.1 meV per GPa.", "The least direct gap changes by +136 meV when squeezed and by −136 meV when stretched, so its dE/d ln V is −6.82 eV and its dE/dP is 63.9 meV per GPa."]}, "run_times": {"this_property": ["r²SCAN relaxation in a fixed cell, 9 runs (34 atoms, 126 k-points): from 15 s (3 steps) to 26 s (5 steps) on 16 vCPUs (AMD EPYC), summing to 3.0 min.", "r²SCAN single point with band energies, 3 runs (34 atoms, 36 k-points, bands at 46 k-points): 10 to 11 s each on 16 vCPUs, summing to 32 s.", "Together these used 57 vCPU-minutes."]}}